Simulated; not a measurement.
{"formula": "La11Zn4In9", "space_group": "Cmmm", "property": "Bader charges", "method": {"name": "r²SCAN, with Bader's analysis of the density", "program": "our DFT code", "known_error": "In our tests on over 100 crystals, our DFT code's and VASP's mean charges of an element differed by 0.01 e in the median, and by about 0.3 e at most, in perchlorates, where our DFT code's match a calculation with all the electrons."}, "notes": ["Sites are numbered by element in the order of the structure's list, and are given only where an element's atoms differ by 0.05 e or more.", "A Bader charge is not an oxidation state: in a salt it's usually smaller, and in an alloy it also counts how the atoms share the space.", "Our own script averages the atoms' charges, and gives any maximum of the density on a bond between two like atoms of a non-metal or metalloid to those atoms.", "Electrons between the atoms, as in an electride, count as an atom's unless the density has a maximum there."], "caution": "The crystal's structure or ground state is in some doubt; see the notes after the results.", "values": {"mean_charges_e": {"La": 1.18, "Zn": -0.91, "In": -1.03}, "charges_of_unlike_sites_e": {"La1": 1.18, "La2": 1.27, "La3": 1.14, "La4": 1.27, "La5": 1.09, "In1": -0.79, "In2": -1.06, "In3": -1.06}, "mean_basin_volumes_Å3": {"La": 25.9, "Zn": 23.7, "In": 34.0}}, "structure": {"cell": {"a": 15.208, "b": 22.824, "c": 3.948}, "sites": [["La", "2a", 0, 0, 0], ["La", "4g", 0.3044, 0, 0], ["La", "4i", 0, 0.163, 0], ["La", "4i", 0, 0.3715, 0], ["La", "8p", 0.2353, 0.177, 0], ["Zn", "8q", 0.1541, 0.398, 0.5], ["In", "2c", 0.5, 0, 0.5], ["In", "8q", 0.1017, 0.2676, 0.5], ["In", "8q", 0.148, 0.0717, 0.5]], "relaxed_in": "r²SCAN", "starting_structure": "a calculated one from the Alexandria database"}, "ground_state": {"method": "r²SCAN", "program": "our DFT code", "energy_above_hull_meV_per_atom": 33, "magnetic_order": "ferromagnetic", "kind_of_order_is_decided_in_this_method": false}, "notes_on_the_results": {"notes": ["The remaining notes are on the crystal's structure and ground state.", "The magnetic order is undecided, since a rougher run with opposed spins, which are slight within the atomic spheres, ended near or below parallel spins and wasn't followed up. DFT often gives a metal weak moments that the real one lacks, so this one's may not be real."]}, "run_times": {"this_property": ["Our DFT code, r²SCAN single point with Bader charges (24 atoms, 168 k-points, spin-polarised): 4.3 min on 16 vCPUs (Intel Xeon)."]}}